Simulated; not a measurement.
{"formula": "RbReO2F4", "space_group": "P-42_1m", "property": "spin–orbit splittings at the band edges", "method": {"name": "r²SCAN with spin–orbit coupling", "program": "dft", "known_error": "In our tests on 11 semiconductors with no atom heavier than tellurium, r²SCAN's split-off energies were typically 5% under the measured ones (in Carrier and Wei, arXiv:cond-mat/0403409), while its gaps are usually too narrow, and its spin splittings have had only one test against measurement (Sakano et al., arXiv:1205.3005)."}, "notes": ["The bands, and so the gap, were made self-consistent with spin–orbit coupling, with no atom moved.", "Coordinates of k are in the reciprocal axes of the conventional cell.", "The remaining notes are on the crystal's structure and ground state.", "The crystal lies 14 meV per atom above another structure of this formula, one built by analogy with a form of LiReO₂F₄, in space group Cm.", "The gap of a halide in r²SCAN+rVV10 is typically 25 to 35% too narrow, by our tests.", "With spin–orbit coupling a gap in r²SCAN+rVV10 is usually too narrow, so it needn't be nearer the real one than the gap without."], "caution": "The crystal's structure or ground state is in some doubt; see the notes after the results.", "values": {"r²SCAN_gap_without_the_coupling_eV": 3.82, "r²SCAN_gap_with_the_coupling_eV": 3.7, "valence_top_at": "Z", "conduction_bottom_at": "near k = (0.25, 0.25, 0.33)", "valence_spin_splitting_meV": 0, "valence_spin_splitting_coefficient_α_eV_Å": "under 0.05", "conduction_spin_splitting_meV": 77}, "structure": {"cell": {"a": 5.705, "c": 9.448}, "sites": [["Rb", "2c", 0, 0.5, 0.1169], ["Re", "2c", 0, 0.5, 0.686], ["O", "4e", 0.1639, 0.6639, 0.5752], ["F", "4e", 0.1549, 0.6549, 0.8522], ["F", "4e", 0.2714, 0.7714, 0.281]], "relaxed_in": "r²SCAN+rVV10", "starting_structure": "a calculated one, made by putting other elements into a structure from the Materials Project or the Crystallography Open Database and relaxing it with the learned potential PET-OMat"}, "ground_state": {"method": "r²SCAN+rVV10", "program": "dft", "energy_above_hull_meV_per_atom": 14, "magnetic_order": "none"}, "notes_on_the_results": {"notes": ["Without the coupling, neither edge is a threefold level that lies clear of the other bands, so no split-off energy is given.", "Spins at the valence edge: the band's two branches lie within 1 meV of each other. Near Z they have no splitting that is linear in k, or one with a coefficient under 0.05 eV Å.", "Spins at the conduction edge: the next level's spin isn't opposed to the edge's. The edge and the nearest level with an opposed spin lie 77 meV apart. The edge is a valley away from the k-points at which time reversal makes them meet, so it has no linear coefficient. Of such points the band comes nearest to the edge at R, 25 meV higher, near which its branches part by 2αk, with α of 0.21 eV Å along [1 0 0] and next to nothing across it.", "The remaining notes are on the crystal's structure and ground state.", "The crystal's relaxation moved far from the starting structure."]}, "run_times": {"this_property": ["r²SCAN single point, 2 runs (16 atoms): 10 s (36 k-points) and 24 s (128 k-points) on 4 vCPUs (Intel Xeon).", "r²SCAN single point with band energies, 2 runs (16 atoms, 36 k-points): 33 s (bands at 22 k-points) and 37 s (bands at 42 k-points) on 4 vCPUs (Intel Xeon).", "r²SCAN+SOC single point with band energies (16 atoms, 36 k-points, with a search for the band edges over many further k-points): 27 s on 16 vCPUs (AMD EPYC).", "Together these used 14 vCPU-minutes."]}}